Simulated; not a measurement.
{"formula": "Y3Mg4", "space_group": "I4/mmm", "property": "relaxed structure and formation energy", "method": {"name": "r²SCAN", "program": "dft", "known_error": "On alloys and other crystals with few anions or none in our tests, it missed measured formation enthalpies by 0.05 eV per atom and volumes by 1.5% on average. Its competing phases and elements may have used any of our builds. Put on one zero, their energies agreed within 0.13 meV per atom in nine of ten, but about one magnetic run in fifty ended in another state."}, "notes": ["A learned potential took the relaxation's first steps, and DFT finished it. No distortion of lower symmetry was looked for, except any that an order of spins or orbitals brings, so the crystal may be unstable against one.", "The hull is built from a list of measured and predicted phases of these elements, in the same method. Most of those were relaxed by a learned potential and then loosely by DFT, which in a few left the potential's cell as it was.", "In our tests the cohesive energies of 22 transition metals missed by 0.4 eV per atom on average, and a compound carries its elements' errors in proportion.", "The states at the Fermi level are averaged over about 0.1 eV.", "A label such as Y1 counts that element's sites, in the structure's order.", "The formation energy is relative to hcp Y (ferromagnetic in r²SCAN, unlike the real metal; the moments lower that metal by about 40 meV per Y atom) and hcp Mg.", "Our list of phases has no other structure of this formula, so none was compared."], "caution": "Some of these results are doubtful; see the notes after them.", "structure": {"cell": {"a": 3.461, "c": 31.791}, "sites": [["Y", "2a", 0, 0, 0], ["Y", "4e", 0, 0, 0.292], ["Mg", "4e", 0, 0, 0.1334], ["Mg", "4e", 0, 0, 0.4272]], "relaxed_in": "r²SCAN", "before_relaxation": {"source": "a calculated one from the Alexandria database", "space_group": "I4/mmm", "cell": {"a": 3.426, "c": 32.394}, "sites": [["Y", "2a", 0, 0, 0], ["Y", "4e", 0, 0, 0.2908], ["Mg", "4e", 0, 0, 0.135], ["Mg", "4e", 0, 0, 0.428]]}}, "values": {"formation_energy_eV_per_atom": -0.051, "energy_above_hull_meV_per_atom": 59, "cohesive_energy_eV_per_atom": 2.79, "band_gap_eV": 0.0, "states_at_fermi_level_per_eV_per_atom": 0.78, "unenhanced_sommerfeld_coefficient_mJ_per_K2_per_mol_of_atoms": 1.83, "density_g_per_cm3": 3.17, "volume_Å3_per_atom": 27.19, "magnetic_order": "ferromagnetic", "kind_of_order_is_decided_in_this_method": false, "net_moment_μB_per_formula_unit": 0.44, "dimensions_of_bonding": 3, "is_polar": false, "nearest_neighbours_Å": {"Mg–Mg": 3.11, "Y–Mg": 3.37}, "neighbours": {"Y1": "8 Mg at 3.37 Å and 4 Y at 3.46 Å [cuboctahedron]", "Y2": "4 Mg at 3.41 Å and 8 Y (4 at 3.46 and 4 at 3.62 Å) [cuboctahedron]", "Mg1": "8 Mg (4 at 3.11 and 4 at 3.46 Å) and 4 Y at 3.41 Å [cuboctahedron]", "Mg2": "8 Mg (4 at 3.11 and 4 at 3.46 Å) and 4 Y at 3.37 Å [cuboctahedron]"}, "lowest_mixture_of_other_formulas": [{"formula": "YMg", "space_group": "Pm-3m", "share_of_atoms": 0.571, "formation_energy_eV_per_atom": -0.112, "structure_is_from": "the Materials Project"}, {"formula": "YMg2", "space_group": "P6_3/mmc", "share_of_atoms": 0.429, "formation_energy_eV_per_atom": -0.108, "structure_is_from": "the Materials Project"}], "energy_above_that_mixture_meV_per_atom": 59}, "notes_on_the_results": {"notes": ["The relaxed crystal is itself among the listed phases, one from Alexandria.", "The magnetic order is undecided, since the lowest states are too close to rank with confidence. DFT often gives a metal weak moments that the real one lacks, so this one's may not be real."]}, "run_times": {"relaxation_and_ground_state": ["The learned potential PET-MAD, first guess at the structure, which DFT may not use (7 atoms): 17 s on 4 vCPUs (AMD EPYC).", "r²SCAN single point, 10 runs: from 7 s (7 atoms, 256 k-points, light settings) to 35 s (7 atoms, 256 k-points, spin-polarised, light settings) on 4 vCPUs (AMD EPYC), summing to 3.0 min.", "r²SCAN single point, 4 runs (14 atoms, spin-polarised, light settings): from 14 s (128 k-points) to 39 s (196 k-points) on 16 vCPUs (AMD EPYC), summing to 95 s.", "r²SCAN relaxation, 2 runs (7 atoms, 256 k-points, spin-polarised, 9 steps): 27 s each on 16 vCPUs (AMD EPYC).", "r²SCAN single point with band energies (7 atoms, 484 k-points, bands at 151 k-points, spin-polarised): 15 s on 16 vCPUs (AMD EPYC).", "Together these used 57 vCPU-minutes."]}}